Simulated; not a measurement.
{"formula": "PbCo(PO4)2", "space_group": "C2/m", "property": "magnetic ground state among collinear orders", "method": {"name": "r²SCAN+U (U = 2.3 eV on Co)", "program": "dft", "known_error": "On oxides and halides with a U in our tests, it told rightly whether a magnet has a net moment or is an antiferromagnet in 158 of 184, missed measured ordered moments by 0.3 μB on average, and gave an order to 10 of 11 that really have none. Its competing phases and elements may have used any of our builds. Put on one zero, their energies agreed within 0.13 meV per atom in nine of ten, but about one magnetic run in fifty ended in another state."}, "notes": ["The moments are spins alone, and a site's is that within a sphere whose radius is about 0.4 of its atom's shortest bond.", "The values with spin–orbit coupling rest on a further run, with no atom moved and the spins started along c. All the others leave it out.", "In our tests on oxides, the gap in r²SCAN with a U missed measured ones by 0.5 eV on average, and was about as often too wide as too narrow."], "caution": "Some of these results are doubtful; see the notes after them.", "values": {"magnetic_order": "antiferromagnetic", "kind_of_order_is_decided_in_this_method": true, "net_moment_μB_per_formula_unit": 0.0, "site_moments_μB": {"Co": [2.59, -2.59]}, "with_spin_orbit": {"sizes_of_spin_moments_μB": {"Co": 2.59}}, "without_it_on_the_same_k_points": {"sizes_of_spin_moments_μB": {"Co": 2.59}}, "list_of_orders": [{"order": "the ground state's order (spins opposed in half of the Co–Co pairs at 4.81 Å and all at 6.72 Å)", "energy_meV_per_magnetic_atom": -2.3}, {"order": "spins opposed in half of the Co–Co pairs at 4.81 Å and none at 6.72 Å", "energy_meV_per_magnetic_atom": -2.2}, {"order": "spins opposed in none of the Co–Co pairs at 4.81 Å and all at 6.72 Å", "energy_meV_per_magnetic_atom": 0.0}, {"order": "parallel spins", "energy_meV_per_magnetic_atom": 0}, {"order": "spins opposed in all of the Co–Co pairs at 4.81 Å and all at 6.72 Å", "energy_meV_per_magnetic_atom": 0.1}]}, "structure": {"cell": {"a": 8.004, "b": 5.332, "c": 6.721, "beta": 91.31}, "sites": [["Pb", "2a", 0, 0, 0], ["Co", "2c", 0, 0, 0.5], ["P", "4i", 0.3504, 0, 0.747], ["O", "4i", 0.2409, 0, 0.5647], ["O", "4i", 0.2621, 0, 0.9489], ["O", "8j", 0.0344, 0.2612, 0.2519]], "relaxed_in": "r²SCAN+U (U = 2.3 eV on Co)", "starting_structure": "a calculated one from the Open Quantum Materials Database"}, "ground_state": {"method": "r²SCAN+U", "program": "dft", "energy_above_hull_meV_per_atom": 40}, "notes_on_the_results": {"notes": ["By their coarse meshes of k-points, the list's energies can be several meV off.", "Spins are opposed in half of the Co–Co pairs at 4.81 Å and in all at 5.33 Å. The spins form alternating (1 1 −1) layers, 3.7 Å apart.", "This is the lowest state found from seven collinear starts. The list's distances and energies, per Co, are from rougher runs with fewer k-points, on the structure relaxed from parallel spins. With the full k-points, and relaxed only where that promised a gain, this state lies 2.3 meV per Co below parallel spins. Relaxing this order promised next to no gain, so its structure is the one to which the parallel start relaxed. The list leaves out further states.", "The electrons with a U may settle in several states, and this is the lowest that a search found in this cell.", "Its competing phases had fewer starts in their searches, so one with Co may have a lower state too, which would raise the energy above the hull."]}}